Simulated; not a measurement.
{"formula": "TlAuCl5", "space_group": "P-1", "property": "Mössbauer parameters", "of": {"nucleus": "197Au"}, "method": {"name": "r²SCAN+rVV10", "program": "dft", "known_error": "Those of linear gold(I) were 11 to 38% too small, and those of square-planar gold(III) up to 1.9 mm/s off, most of all where the measured one is near zero."}, "notes": ["Spin–orbit coupling is left out, which can move the gradients at and beside Tl and Au. In our tests it moved some heavy elements' by next to nothing, and Bi's in Bi₂Se₃ by over half.", "The remaining notes are on the crystal's structure and ground state.", "In our tests on compounds of Rh, Ir, Pd, Pt or Au with oxygen or a halogen, the gap in r²SCAN+rVV10 was typically 30 to 50% narrower than HSE06's, which may itself be too wide."], "caution": "The crystal's structure or ground state is in some doubt; see the notes after the results.", "structure": {"cell": {"a": 7.681, "b": 7.819, "c": 7.764, "alpha": 119.01, "beta": 95.03, "gamma": 98.51}, "sites": [["Tl", "1a", 0, 0, 0], ["Tl", "1f", 0.5, 0, 0.5], ["Au", "2i", 0.157, 0.4101, 0.7518], ["Cl", "2i", 0.1609, 0.6962, 0.7352], ["Cl", "2i", 0.1655, 0.1128, 0.7429], ["Cl", "2i", 0.1456, 0.631, 0.2379], ["Cl", "2i", 0.2664, 0.1502, 0.2424], ["Cl", "2i", 0.4577, 0.4568, 0.7457]], "relaxed_in": "r²SCAN+rVV10", "starting_structure": "a calculated one from the Alexandria database"}, "values": {"sites": {"Au": {"isomer_shift_mm_per_s": null, "quadrupole_splitting_mm_per_s": 0.55, "Vzz_1e21_V_per_m2": 5.13, "asymmetry": 0.3, "Vzz_axis": "along b (towards a neighbouring Cl)"}}}, "ground_state": {"method": "r²SCAN+rVV10", "program": "dft", "energy_above_hull_meV_per_atom": 41, "magnetic_order": "none"}, "notes_on_the_results": {"notes": ["The parameters are for atoms at rest. Velocities are for the γ ray of 77.3 keV. The splitting has the sign of eQVzz, for the ground level's tabulated quadrupole moment Q of +547 mb (Stone, IAEA, INDC(NDS)-0833, 2021).", "At Au the isomer shift comes out as +0.31 mm/s.", "By Löwdin's projections in the DFT code, Au's d orbitals hold 9.23 electrons, and dxy + dx²−y² − (dxz + dyz)/2 − dz² is +0.29, with z along the axis of Vzz. These counts move charge from anions to cations, so they compare only between sites with like neighbours, and to about 0.03 electron. A positive imbalance makes Vzz more positive, but uneven p orbitals, which aren't counted, often outweigh it.", "The isomer shift is against a source in Pt, from the density at the nucleus by a straight line that is fitted to the measured shifts of 12 sites. It misses those by nearly a fifth of their range, so the shift isn't given as a value.", "The remaining notes are on the crystal's structure and ground state.", "The crystal's relaxation moved far from the starting structure."]}, "run_times": {"this_property": ["r²SCAN+rVV10 single point with electric field gradients (14 atoms, 120 k-points): 81 s on 4 vCPUs (Intel Xeon).", "r²SCAN+rVV10 single point (14 atoms, 120 k-points): 24 s on 16 vCPUs (Intel Xeon).", "Together these used 12 vCPU-minutes."]}}